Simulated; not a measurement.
{"formula": "Ru2NiSi", "space_group": "P4/mmm", "property": "optical response and colour of a metal", "method": {"name": "r²SCAN", "program": "dft", "known_error": "In our tests on 21 metals, its reflectance near 633 nm missed the measured one by 4 percentage points in the median, but by 19 to 28 in copper, TiN and AuAl₂, and in an earlier test by 38 in VN."}, "notes": ["The spectrum is that of independent particles, without local fields or spin–orbit coupling. The free electrons' damping isn't calculated, but taken as 0.1 eV. The transitions between bands are smeared by 0.1 eV, and their lifetimes, which would smooth peaks and dips, are left out.", "A reflectance is a flat surface's at normal incidence, and the colour is that of its mirror reflection in daylight. They and ε are means over polarisations. The film is free-standing and has that mean ε, and the sunlight is AM1.5G. The sphere is far smaller than the wavelength, and a value for a range is a mean over photon energy.", "The lowest plasmon is taken as the first energy at which ε₁ rises through zero with an ε₂ under 2, or under 5 if that zero is sharp. The strongest peak of energy loss can lie far higher. Over 8 eV ε₁ often grazes zero, so the plasmon can be many eV wide, and another zero could have counted. Its energy hasn't been tested against measurement."], "structure": {"cell": {"a": 4.096, "c": 2.894}, "sites": [["Ru", "2e", 0, 0.5, 0.5], ["Ni", "1a", 0, 0, 0], ["Si", "1c", 0.5, 0.5, 0]], "relaxed_in": "r²SCAN", "starting_structure": "a calculated one from the Alexandria database"}, "values": {"unscreened_plasma_energy_of_free_electrons_eV": 4.75, "least_unscreened_plasma_energy_over_polarisations_eV": 4.68, "polarisation_of_plasmon_and_onset": "none, as they are those of the mean ε", "lowest_plasmon_eV": 21.42, "interband_onset_eV": null, "reflectance_percent": {"450 nm": 53, "550 nm": 53, "633 nm": 58, "650 nm": 59}, "permittivity_at_633_nm": {"ε1": -2.8, "ε2": 25}, "interband_ε2": {"0.5 eV": 63, "0.75 eV": 60, "1 eV": 40, "1.25 eV": 32, "1.5 eV": 30, "2 eV": 23, "3 eV": 17, "5 eV": 8.9}, "plasmonic_quality_−ε1/ε2_at_633_nm": 0.11, "colour_CIELAB": {"L*": 79, "a*": 2, "b*": 1, "C*": 2}, "sunlight_absorbed_by_an_opaque_piece_percent": 39, "daylight_through_a_10_nm_film_percent": 21, "width_of_hyperbolic_range_eV": 0.0, "absorption_of_a_small_sphere_in_water_um2_per_um3": {"400 to 700 nm": 12, "700 to 1350 nm": 4.3}, "mean_interband_ε2_from_800_to_2500_nm": 45}, "ground_state": {"method": "r²SCAN", "program": "dft", "energy_above_hull_meV_per_atom": 63, "magnetic_order": "none"}, "notes_on_the_results": {"notes": ["The free electrons' plasma energy is 4.75 eV (4.7 across c and 4.9 along c). The mean ε₁ first rises through zero at 1.38 eV, but with an ε₂ of 29 that is too damped to count as a plasmon. The lowest zero that is sharp, or has little loss, is the plasmon at 21.42 eV.", "Up to 8 eV, the mean ε₂ of the transitions between bands has a local peak of 72 at 0.6 eV. It is already over 1 at 0.3 eV, the lowest energy that is looked at, so no onset is given. A clear window, in which it stays under 1 just above the plasmon, is looked for only where the plasmon lies under 5 eV.", "At 633 nm, by axis, ε is −1.4 + 19i across c and −5.7 + 35i along c. Depending on the polarisation, it reflects 55% across c and 65% along c, a contrast of 11 points by the unrounded values.", "The absorption of a small sphere of it in water has no strong, clear peak between 0.5 and 5 eV, but rises to 60 μm² per μm³ by 5 eV. The sphere's plasmon needs ε₁ near −3.5 and a small ε₂.", "From 2.02 eV to 3.46 eV, ε₁ is negative for one polarisation and positive for another, and that is the widest of several such stretches. But to count as hyperbolic it has to be larger in size than ε₂ in both, and no such range is 0.05 eV wide. Within that stretch it comes nearest at 2.24 eV, where ε is 4.1 + 20i across c and −5.2 + 22i along c."]}, "run_times": {"this_property": ["r²SCAN single point with independent-particle optics (4 atoms, 1,296 k-points, 648-point k-mesh for the optics, 61 bands, k·p interpolation between the k-points): 18 s on 4 vCPUs (AMD EPYC)."]}}